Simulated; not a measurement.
{"formula": "Li2PoBr6", "space_group": "P-31m", "property": "Bader charges", "method": {"name": "r²SCAN+rVV10, with Bader's analysis of the density", "program": "our DFT code", "known_error": "In our tests on over 100 crystals, our DFT code's and VASP's mean charges of an element differed by 0.01 e in the median, and by about 0.3 e at most, in perchlorates, where our DFT code's match a calculation with all the electrons."}, "notes": ["A Bader charge is not an oxidation state: in a salt it's usually smaller, and in an alloy it also counts how the atoms share the space.", "Our own script averages the atoms' charges, and gives any maximum of the density on a bond between two like atoms of a non-metal or metalloid to those atoms.", "The values leave out spin–orbit coupling.", "The remaining notes are on the crystal's structure and ground state.", "Nearly all the compounds of Po from which the hull is built are copies of like elements' compounds, so a missing competing phase is likelier than usual.", "Without spin–orbit coupling, the gap in r²SCAN+rVV10 of a compound of Pb, Bi or Po can be far wider than the real one, as it is in PbTe and Bi₂Te₃.", "With spin–orbit coupling a gap in r²SCAN+rVV10 is usually too narrow, so it needn't be nearer the real one than the gap without."], "structure": {"cell": {"a": 6.79, "c": 6.302}, "sites": [["Li", "2c", "1/3", "2/3", 0], ["Po", "1a", 0, 0, 0], ["Br", "6k", 0.3385, 0, 0.2473]], "relaxed_in": "r²SCAN+rVV10", "starting_structure": "a calculated one, made by putting other elements into a structure from the Materials Project or the Crystallography Open Database, with its cell estimated from like compounds, by learned potentials and a fit to DFT's volumes"}, "values": {"mean_charges_e": {"Li": 0.91, "Po": 1.65, "Br": -0.58}, "mean_basin_volumes_Å3": {"Li": 3.9, "Po": 20.7, "Br": 37.1}}, "ground_state": {"method": "r²SCAN+rVV10", "program": "our DFT code", "energy_above_hull_meV_per_atom": 0, "magnetic_order": "none"}, "run_times": {"this_property": ["Our DFT code, r²SCAN+rVV10 single point with Bader charges (9 atoms, 150 k-points): 16 s on 4 vCPUs (Intel Xeon)."]}}